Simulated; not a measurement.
{"formula": "CuSnF6", "space_group": "P-1", "property": "phonon spectrum", "method": {"name": "harmonic phonons by finite displacements in r²SCAN", "program": "The DFT code for the forces and phonopy 4.13 for the interpolation, with our own scripts for the force constants and sums", "known_error": "In our tests of r²SCAN on magnetic insulators, mostly with a U, the highest optical frequency at Γ, without any longitudinal shift, was typically 1% from the measured one and at worst 35% (17 crystals), and the entropy, which lacks the spins' part, up to 22% too low (4)."}, "notes": ["The force constants are from frozen waves at 8 distinct wavevectors, on a superlattice that is at least 10 Å across.", "The LO–TO splitting is from Born charges and ε∞ found by perturbation theory with PBEsol+U, on the crystal as relaxed in PBEsol+U, with a U of 7 eV on Cu, so the longitudinal modes and the highest frequency are less sure than the rest.", "The optical frequencies at Γ are without the shift of the longitudinal modes.", "The sums over the modes are given whether or not the crystal survives to each temperature, and leave out anharmonicity, thermal expansion and the spins' part.", "An instability between the calculated wavevectors could be missed, as could a weak one to a uniform strain.", "The Debye temperature is that of a Debye spectrum with the same mean frequency, and can lie far from the usual one, which rests on the sound waves.", "A negative frequency is an imaginary one.", "Wavevectors q are in the reciprocal axes of the conventional cell.", "The values leave out spin–orbit coupling.", "The remaining notes are on the crystal's structure and ground state.", "r²SCAN can choose the wrong magnetic order, or give one to a crystal that really has none."], "caution": "Some of these results are doubtful; see the notes after them.", "structure": {"cell": {"a": 5.024, "b": 5.081, "c": 5.405, "alpha": 63.18, "beta": 89.67, "gamma": 62.09}, "sites": [["Cu", "1a", 0, 0, 0], ["Sn", "1f", 0.5, 0, 0.5], ["F", "2i", 0.1216, 0.1245, 0.2482], ["F", "2i", 0.2431, 0.1372, 0.7515], ["F", "2i", 0.4059, 0.4702, 0.2645]], "relaxed_in": "r²SCAN", "starting_structure": "a calculated one from the Materials Project"}, "values": {"has_imaginary_modes": false, "highest_frequency_cm-1": 652, "optical_frequencies_at_gamma_cm-1": [110, 129, 137, 164, 166, 182, 203, 204, 205, 236, 258, 266, 273, 347, 354, 379, 480, 541, 548, 594, 612], "highest_longitudinal_frequency_at_gamma_cm-1": 652, "frequencies_at_zone_boundary_cm-1": {"q = (0, 1/2, 0)": [47, 48, 98, 109, 119, 123, 161, 170, 172, 190, 220, 226, 238, 255, 257, 278, 352, 377, 384, 541, 546, 561, 597, 604], "q = (1/2, 0, 1/2)": [64, 72, 90, 124, 135, 140, 151, 162, 172, 185, 196, 216, 236, 250, 270, 288, 364, 388, 444, 540, 544, 556, 587, 599], "q = (0, 0, 1/2)": [64, 83, 97, 114, 124, 150, 157, 162, 180, 200, 216, 220, 242, 261, 266, 298, 328, 336, 461, 499, 501, 563, 611, 642], "q = (1/2, 1/2, 1/2)": [64, 72, 87, 117, 132, 132, 160, 165, 179, 182, 205, 211, 237, 262, 263, 278, 367, 387, 443, 542, 543, 557, 587, 597], "q = (0, 1/2, 1/2)": [70, 89, 89, 115, 124, 144, 145, 170, 178, 193, 221, 222, 228, 261, 281, 304, 316, 351, 461, 498, 500, 563, 609, 633], "q = (1/2, 0, 0)": [74, 76, 102, 117, 121, 138, 151, 155, 174, 207, 212, 229, 240, 245, 280, 319, 320, 339, 459, 496, 508, 562, 608, 630], "q = (1/2, 1/2, 0)": [74, 81, 90, 106, 116, 126, 151, 160, 189, 198, 200, 231, 234, 239, 286, 301, 322, 352, 461, 494, 498, 566, 611, 636]}, "dispersion_cm-1": {"(ζ, 0, 0)": {"ζ = 0": [0, 0, 0, 110, 129, 138, 164, 166, 196, 204, 205, 212, 258, 266, 273, 277, 354, 357, 379, 480, 541, 582, 612, 630], "ζ = 1/8*": [27, 28, 32, 111, 124, 144, 163, 166, 192, 198, 206, 217, 254, 263, 277, 281, 351, 352, 390, 483, 537, 580, 611, 630], "ζ = 1/4*": [51, 53, 62, 111, 124, 146, 159, 164, 183, 198, 209, 221, 246, 259, 282, 290, 342, 347, 414, 492, 526, 574, 610, 630], "ζ = 3/8*": [68, 70, 88, 112, 127, 141, 153, 159, 176, 203, 214, 222, 241, 252, 281, 305, 332, 341, 442, 502, 509, 566, 609, 630], "ζ = 1/2": [74, 76, 102, 117, 121, 138, 151, 155, 174, 207, 212, 229, 240, 245, 280, 319, 320, 339, 459, 496, 508, 562, 608, 630]}, "(0, ζ, 0)": {"ζ = 0": [0, 0, 0, 110, 129, 139, 166, 171, 199, 203, 205, 224, 240, 258, 266, 273, 348, 375, 379, 480, 541, 548, 612, 649], "ζ = 1/8*": [-3, 12, 42, 112, 124, 144, 163, 170, 193, 204, 209, 227, 233, 256, 266, 274, 349, 376, 378, 490, 541, 547, 609, 645], "ζ = 1/4*": [21, 27, 79, 115, 117, 145, 151, 171, 188, 200, 207, 225, 239, 251, 263, 276, 351, 378, 380, 516, 541, 547, 603, 634], "ζ = 3/8*": [39, 41, 105, 109, 113, 127, 157, 169, 183, 190, 215, 225, 243, 250, 259, 277, 352, 377, 383, 540, 546, 546, 597, 618], "ζ = 1/2": [47, 48, 98, 109, 119, 123, 161, 170, 172, 190, 220, 226, 238, 255, 257, 278, 352, 377, 384, 541, 546, 561, 597, 604]}, "(0, 0, ζ)": {"ζ = 0": [0, 0, 0, 110, 129, 137, 164, 171, 187, 203, 205, 236, 254, 258, 266, 273, 348, 355, 379, 480, 547, 576, 612, 645], "ζ = 1/8*": [22, 26, 39, 112, 124, 139, 163, 173, 187, 200, 207, 234, 253, 258, 267, 274, 345, 351, 390, 483, 543, 574, 612, 644], "ζ = 1/4*": [42, 51, 76, 114, 117, 143, 160, 174, 186, 198, 209, 230, 250, 260, 267, 281, 340, 344, 414, 490, 532, 570, 612, 643], "ζ = 3/8*": [57, 72, 101, 110, 117, 149, 158, 167, 183, 199, 213, 224, 245, 260, 266, 292, 333, 338, 443, 497, 513, 565, 612, 642], "ζ = 1/2": [64, 83, 97, 114, 124, 150, 157, 162, 180, 200, 216, 220, 242, 261, 266, 298, 328, 336, 461, 499, 501, 563, 611, 642]}}, "density_of_states": {"bin_width_cm-1": 40, "percent_of_modes": [1, 7, 10, 11, 13, 11, 10, 4, 5, 4, 1, 2, 5, 5, 5, 7, 0]}, "mean_frequency_cm-1": 281, "mean_frequency_by_element_cm-1": {"Cu": 213, "Sn": 217, "F": 302}, "debye_temperature_of_the_mean_frequency_K": 538, "widest_gap_cm-1": 17, "branch_groups": [{"branches": 19, "range_cm-1": [0, 463], "kinetic_energy_percent": {"F": 71, "Cu": 15, "Sn": 14}}, {"branches": 5, "range_cm-1": [480, 652], "kinetic_energy_percent": {"F": 90}}], "zero_point_energy_meV_per_atom": 52.2, "vibrational_free_energy_meV_per_atom": {"50 K": 52, "100 K": 49, "200 K": 37, "298 K": 15, "600 K": -90, "1000 K": -287}, "vibrational_entropy_J_per_K_mol_atoms": {"50 K": 2.2, "100 K": 7.3, "200 K": 17.2, "298 K": 24.9, "600 K": 40.7, "1000 K": 53.0}, "isochoric_heat_capacity_J_per_K_mol_atoms": {"50 K": 4.4, "100 K": 10.7, "200 K": 17.7, "298 K": 20.8, "600 K": 23.7, "1000 K": 24.5}, "isochoric_specific_heat_at_298_K_J_per_g_K": 0.563, "mean_on_site_force_constant_N_per_m": {"Cu": 223, "Sn": 545, "F": 136}, "rms_displacement_along_one_axis_at_298_K_Å": null, "rms_displacement_along_one_axis_at_0_K_Å": null, "rms_displacement_by_axis_at_298_K_Å": null}, "ground_state": {"method": "r²SCAN", "program": "dft", "energy_above_hull_meV_per_atom": 0, "magnetic_order": "antiferromagnetic", "kind_of_order_is_decided_in_this_method": false}, "notes_on_the_results": {"notes": ["No mode is imaginary at the wavevectors that were calculated. Between them the interpolation dips to 6i cm⁻¹ in a few modes, which is probably its own error.", "The zone's boundary is listed only where a wave doubles the cell. The softest mode there has 45% of its kinetic energy on Sn, 30% on F and 25% on Cu.", "The displacements are unsettled and may be far off, and the sums at 50 to 200 K are less sure than the rest, since they rest on the longest waves, which the interpolation makes too soft.", "The forces are those of its calculated antiferromagnetic order at 0 K.", "The dispersion's lines are in the reciprocal axes of the conventional cell, and run from Γ up to the wave that doubles the primitive cell. A point with * is interpolated, which is least sure for the lowest branches, and can make a real mode imaginary. At ζ = 0 the longitudinal modes have their shift for that direction. Here the interpolation may well make the lowest modes too soft.", "The remaining notes are on the crystal's structure and ground state.", "The crystal's relaxation began in space group R-3 with 8 atoms in the primitive cell, and didn't keep that symmetry.", "The magnetic order is undecided, since the lowest states are too close to rank with confidence.", "Without a U, the gap in r²SCAN of a compound with moments on an open d shell can be several times too narrow."]}, "run_times": {"this_property": ["r²SCAN single point, 124 runs (spin-polarised): from 19 s (16 atoms, 108 k-points) to 1.7 min (32 atoms, 54 k-points) on 16 vCPUs, summing to 85 min.", "PBEsol+U single point, 4 runs (16 atoms, spin-polarised): from 6 s (24 k-points, light settings) to 23 s (48 k-points) on 4 vCPUs (AMD EPYC), summing to 66 s.", "PBEsol+U single point (16 atoms, 192 k-points, spin-polarised): 22 s on 16 vCPUs (AMD EPYC).", "PBEsol+U search for the lowest filling of the orbitals, 2 runs (16 atoms, 12 k-points, spin-polarised, light settings): 6 to 34 s each on 4 vCPUs (AMD EPYC).", "PBEsol+U relaxation (16 atoms, 48 k-points, spin-polarised, 7 steps): 13 s on 16 vCPUs (AMD EPYC).", "PBEsol+U single point with band energies, 2 runs (16 atoms, 192 k-points, spin-polarised): 14 s (bands at 44 k-points) and 31 s (bands at 133 k-points) on 16 vCPUs (AMD EPYC).", "PBEsol+U DFPT permittivity and Born charges with their ground state (16 atoms, 48 k-points, spin-polarised): 1.8 min on 16 vCPUs (AMD EPYC).", "phonopy, phonon spectrum and thermal properties from given force constants (8 atoms): 4 s on 4 vCPUs (Intel Xeon).", "phonopy, phonon density of states from given force constants (8 atoms): 3 s on 4 vCPUs (Intel Xeon).", "phonopy, phonon dispersion from given force constants (8 atoms): 1 s on 4 vCPUs (Intel Xeon).", "Together these used 24 vCPU-hours."]}}